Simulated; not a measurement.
{"formula": "Cs2Tl3NpO6", "space_group": "C2/m", "property": "orbital make-up of the electronic states", "method": {"name": "r²SCAN, with Löwdin's projections of the states", "program": "our DFT code", "known_error": "In our tests on 61 crystals, our DFT code and VASP agreed within 0.05 eV on a centre and 1 point on a share nine times in ten, but another choice of orbitals often changes a share by 10 to 60% of itself, and typically moves a centre by 0.1 eV, or by 0.3 for an early metal's d and 0.7 for a metal's p."}, "notes": ["Our DFT code projects the states on free atoms' orbitals, made orthogonal by Löwdin's method, and our own script averages over energy, so counts and shares are approximate.", "A shell's centre is the mean energy of the middle 80% of its filled states, over all its element's atoms, and its marks are the means around their 10% and 90% points. Its count includes its share of the bonds, so a formally empty shell has one too.", "What a shell has below the lowest energy that is counted, as in the 2s bands of N, O and F, is left out, so its count can be short.", "Energies are from the valence-band top, and states are counted down to −12 eV, or −17 for Cs 5p and Tl 6s. A shell may have gaps between its marks, so its centre is a mean and needn't be a level. Weight in a distant band can pull a mark far out, and the centre too.", "In reality the 5f states of Np are much changed by spin–orbit coupling and by correlation, which are left out, so their figures are only a rough guide.", "The shares of the highest filled and the lowest empty state are means over any states that are degenerate with them. Those within 0.3 eV can differ, since a flatter band nearby can outweigh that state.", "The rest of the states lies in shells that aren't named, such as most elements' outer s, or in no orbital, as between the atoms. Most metals' empty p shells aren't projected on, so their neighbours' counts and shares take in part of that weight.", "The empty d shell of Cs isn't projected on, so the other atoms' shares take in part of that weight.", "The d shell of Np is wide enough to take in part of the neighbours' states, so its weight in the filled states can be too high.", "These states are calculated without spin–orbit coupling, which would split Cs 5p and Tl 6p.", "The remaining notes are on the crystal's structure and ground state.", "Where empty 5f levels set the gap, that in r²SCAN can be far narrower than a hybrid functional's, and we haven't tested it against measurement.", "With spin–orbit coupling a gap in r²SCAN is usually too narrow, so it needn't be nearer the real one than the gap without."], "values": {"filled_shells": {"Cs 5p": {"electrons_per_atom": 5.9, "centre_eV": -7.54, "lower_mark_eV": -7.9, "upper_mark_eV": -6.5}, "Tl 6s": {"electrons_per_atom": 1.7, "centre_eV": -3.64, "lower_mark_eV": -5.4, "upper_mark_eV": -0.8}, "Tl 6p": {"electrons_per_atom": 0.7, "centre_eV": -2.36, "lower_mark_eV": -6.5, "upper_mark_eV": -0.6}, "Np 6d": {"electrons_per_atom": 1.8, "centre_eV": -3.65, "lower_mark_eV": -5.9, "upper_mark_eV": -2.0}, "Np 5f": {"electrons_per_atom": 3.5, "centre_eV": -2.03, "lower_mark_eV": -3.4, "upper_mark_eV": -0.9}, "O 2p": {"electrons_per_atom": 4.7, "centre_eV": -2.11, "lower_mark_eV": -4.2, "upper_mark_eV": -0.7}}, "shares_within_0.3_eV_of_the_valence_band_top_percent": {"O 2p": 61, "Tl 6s": 20, "Tl 6p": 10, "Np 5f": 4, "Np 6d": 1, "the rest": 4}, "shares_within_0.3_eV_of_the_conduction_band_bottom_percent": {"Np 5f": 99}, "shares_of_the_highest_filled_state_percent": {"O 2p": 57, "Tl 6s": 24, "Tl 6p": 9, "Np 5f": 7, "the rest": 3}, "shares_of_the_lowest_empty_state_percent": {"Np 5f": 99, "Tl 6p": 1}}, "structure": {"cell": {"a": 6.971, "b": 12.911, "c": 6.358, "beta": 110.04}, "sites": [["Cs", "4g", 0, 0.1762, 0], ["Tl", "2c", 0, 0, 0.5], ["Tl", "4h", 0, 0.3619, 0.5], ["Np", "2b", 0, 0.5, 0], ["O", "4i", 0.3354, 0, 0.2382], ["O", "8j", 0.1823, 0.3935, 0.1806]], "relaxed_in": "r²SCAN", "starting_structure": "a calculated one from the Alexandria database"}, "ground_state": {"method": "r²SCAN", "program": "our DFT code", "energy_above_hull_meV_per_atom": 65, "magnetic_order": "none"}, "notes_on_the_results": {"notes": ["The highest energy at which Cs 5p holds most of the states is −7.09 eV, and the next band begins 1.55 eV above that."]}, "run_times": {"this_property": ["Our DFT code, r²SCAN single point with density of states (12 atoms, 5×5×5 k-mesh, 10×10×10 k-mesh for the density of states): 21 s on 16 vCPUs (AMD EPYC)."]}}